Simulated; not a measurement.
{"formula": "RuAu2Zn5", "space_group": "I4/mmm", "property": "electric field gradients and quadrupole couplings", "method": {"name": "r²SCAN", "program": "dft", "known_error": "These runs use's own PAW data, which differ from the ground state's."}, "notes": ["The gradients are for atoms at rest. Vzz is the tensor's principal value of largest size. A coupling is the size of eQVzz/h, for the isotope's tabulated quadrupole moment Q (Stone, IAEA, INDC(NDS)-0833, 2021). A site's number counts its element's sites in the structure's order.", "Spin–orbit coupling is left out, which can move the gradients at and beside Au. In our tests it moved some heavy elements' by next to nothing, and Bi's in Bi₂Se₃ by over half."], "caution": "Some of these results are doubtful; see the notes after them.", "values": {"sites": {"Ru": {"Vzz_1e21_V_per_m2": -1.37, "asymmetry": 0.0, "isotope": "101Ru", "quadrupole_coupling_size_MHz": 15.3, "highest_NQR_line_MHz": 4.59}, "Au": {"Vzz_1e21_V_per_m2": 7.16, "asymmetry": 0.0, "Vzz_axis": "along c", "isotope": "197Au", "quadrupole_coupling_size_MHz": 94.6, "highest_NQR_line_MHz": 47.3}, "Zn1": {"Vzz_1e21_V_per_m2": 6.29, "asymmetry": 0.0, "isotope": "67Zn", "quadrupole_coupling_size_MHz": 18.6, "highest_NQR_line_MHz": 5.57}, "Zn2": {"Vzz_1e21_V_per_m2": 5.21, "asymmetry": 0.62, "isotope": "67Zn", "quadrupole_coupling_size_MHz": 15.4, "highest_NQR_line_MHz": 4.33}}}, "structure": {"cell": {"a": 3.973, "c": 14.826}, "sites": [["Ru", "2a", 0, 0, 0], ["Au", "4e", 0, 0, 0.236], ["Zn", "2b", 0, 0, 0.5], ["Zn", "8g", 0, 0.5, 0.1171]], "relaxed_in": "r²SCAN", "starting_structure": "a calculated one from the Alexandria database"}, "ground_state": {"method": "r²SCAN", "program": "dft", "energy_above_hull_meV_per_atom": 29, "magnetic_order": "none"}, "notes_on_the_results": {"notes": ["By Löwdin's projections in the DFT code, Au's d orbitals hold 9.77 electrons, and dxy + dx²−y² − (dxz + dyz)/2 − dz² is −0.01, with z along the axis of Vzz. These counts move charge from anions to cations, so they compare only between sites with like neighbours, and to about 0.03 electron. A positive imbalance makes Vzz more positive, but uneven p orbitals, which aren't counted, often outweigh it.", "The gradient at Au is less sure than the known error says. Those of linear gold(I) were 11 to 38% too small, and those of square-planar gold(III) up to 1.9 mm/s off, most of all where the measured one is near zero.", "At Ru, Zn1 and Zn2, a coarser mesh of k-points may change the gradient by up to a quarter, or by 0.04 × 10²¹ V/m² where it is small."]}, "run_times": {"this_property": ["r²SCAN single point with electric field gradients (8 atoms, 3,456 k-points): 62 s on 4 vCPUs (Intel Xeon).", "r²SCAN single point with electric field gradients on a coarser k-mesh as a check (8 atoms, 1,728 k-points): 20 s on 4 vCPUs (Intel Xeon).", "r²SCAN single point (8 atoms, 800 k-points): 26 s on 4 vCPUs (AMD EPYC).", "Together these used 7.2 vCPU-minutes."]}}